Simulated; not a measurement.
{"defect": "a vacancy of O", "passivant": "2 H", "place": "2.2 Å into the amorphous InGaZnO₄ from interface 2, amorphous InGaZnO₄ over amorphous SiO₂", "stack": "amorphous SiO₂ on amorphous InGaZnO₄", "series": ["the passivants of one O vacancy (at O134, a vacancy of O) in a stack of amorphous SiO₂ on amorphous InGaZnO₄, by the passivant", "2 H at the O vacancy of amorphous InGaZnO₄ in a stack of amorphous SiO₂ on amorphous InGaZnO₄, by its depth at interface 2, amorphous InGaZnO₄ over amorphous SiO₂"], "model": "The clean cell has 245 atoms and is 11.0 × 11.0 Å in the plane. It repeats 14 Å of amorphous InGaZnO₄ and 12 Å of amorphous SiO₂, with no vacuum. The periodic stack has 14 Å of amorphous InGaZnO₄ and 12 Å of amorphous SiO₂, with two abrupt interfaces and no hydrogen. Both glasses were melted and quenched together, with walls to keep their cations from mixing, on the learned potential NEP89, and then annealed on the learned potential PET-MAD, while a restraint kept the layers from polarising along the normal. This one was chosen from 8 that r²SCAN relaxed, by their energies, gaps, built-in fields and odd coordinations. r²SCAN aged it by keeping whichever of 644 local disturbances lowered it, and relaxed its atoms and its period at a fixed area. The disorder of so small a cell leaves a built-in field of about 0.6 V/nm in the amorphous SiO₂, in r²SCAN. It is one model of many possible local structures.", "method": "Plane-wave PAW DFT in our DFT code, with waves that fade out about a cutoff of 510 eV and end at 561, the one k-point (¼, ¼, ¼) and 0.01 eV of Gaussian smearing. The meta-GGA r²SCAN and the screened hybrid HSE06 each relaxed all the atoms, at a fixed lattice. The learned potential PET-MAD, which knows no charge, relaxed 58 starts of the bare defect and 60 with the passivant, and proposed their forms. Rough neutral single points, and then the relaxed states' orbitals, suggested which charges could be stable with the Fermi level between about -0.2 and 2.9 eV on HSE06's scale below. No charge past ±4 was tried, nor past ±2 in a cell that differs from the clean one only by an O atom or an added H. r²SCAN relaxed the likeliest forms, and any that were built by rule, with the charge +2, +1, 0 or −1 when bare and +4, +3, +2, +1 or 0 with the passivant. In each charge that the bare defect or the passivated one held, it also relaxed any new form among the lowest two that another learned potential found from those forms and 32 or more distortions. For the bare and the passivated defect that search had two rounds, whose starts and forms are counted together, repeats included. The second had more and other distortions, and handed up to twice as many forms to r²SCAN. In the end, in the model of the images, one Gaussian and its dipole were replaced, unless that gave a lower energy, by three Gaussian charges of either sign, at the defect's centre and 4 Å above and below it, which add up to its own and are fitted to the far atoms' potential. The forms were then ranked again. HSE06 relaxed the lowest of them, and further starts. Each charge's lowest state was then solved again with a free spin and a search for lower electronic states. A charge counts only if it stays at the defect, and its periodic images are removed by this study's own solution of Komsa and Pasquarello's model for layered dielectrics. The single points are only of the charges that HSE06 holds. So small a cell can't show a shallow level. A layer's band edges are calculated apart, in the same functional on a k-mesh, and lined up by the potential at its inner atoms. They are the bulk material's, and lack a thin layer's confinement, though a monolayer's are those of the lone sheet. A crystal's have r²SCAN's shift from spin–orbit coupling, which nothing else has, and a glass's lie in the tails of its bands. No energy has vibrations or temperature.", "known_errors": "Against 10 measured activation energies of H₂'s reaction with dangling bonds and of the H's loss, with zero-point terms, HSE06 was 0.35 eV off on average (16% of their size). That missed our marks, but beat predicting no change between like cases. The others' mean misses were: HISS 0.36 eV (17%), r²SCAN 0.39 eV (18%). At the Si and Ge of a channel, its barriers counted from H₂ in the gas were on average 0.33 eV too low (21%), and its energies to free an H atom 0.48 eV too high (18%). Some of the measured barriers count from H₂ dissolved in the oxide, which could move that first error by 0.1 eV (6%) either way. Those are all in Si, SiGe, SiC or SiO₂, and no other material's, passivant's or step's energy was checked. r²SCAN's anharmonic X–H stretches were on average 2.6% from 12 measured ones, some of them on free surfaces. That failed our check, as it did no better between like cases than predicting no change. Against 10 measured levels of dangling bonds at Si and SiC under SiO₂, HSE06 was 0.58 eV off on average (28% of the gap). That failed our check, as it did no better between like cases than predicting no change. On Si its +1/0 levels were on average 0.31 eV too low (28%), and its 0/−1 levels 0.13 eV too high (12%). On SiC those of a C adatom over a second-layer C, which may not be the measured centre, were 2.01 eV too high (62%). Against 46 measured levels of main-group defects in bulk crystals, placed in the middle of such stacks' channels, HSE06 gave a value for 43, and was 0.13 eV off on average (7% of the gap). That missed our marks, but beat predicting no change between like cases. Against 24 measured levels of transition metals placed likewise, HSE06 was 0.18 eV off on average (13% of the gap). That passed our check. Against 9 measured levels in insulators, which are less surely assigned, HSE06 gave a value for 7, and was 0.54 eV off on average (8% of the insulator's calculated gap), mostly too low. That missed our marks, but beat predicting no change between like cases. Against 36 measured valence offsets at insulators, HSE06 was 0.73 eV off on average (36% of their size), mostly too low. That missed our marks, but beat predicting no change between like cases. HSE06's isotropic hyperfine couplings were a median of 22% from 9 measured ones. That missed our marks, but beat predicting no change between like cases. This stack's HSE06 barrier for holes from amorphous InGaZnO₄ into amorphous SiO₂, as a mean over its interfaces, is 0.81 eV (51%) under one laboratory's measurement. A 4×4 k-mesh moved r²SCAN's formation energies of seven defects by up to 0.03 eV (about 1%) in a stack on Si that is 12 Å wide, and a Si vacancy's by 0.18 eV (about 5%) in one of 11 Å. The search for forms had one round unless the method says two, and it can miss a lower one, above all in a glass. After one round, a harder search put some charge over 0.1 eV lower in r²SCAN in 18 of 70 random defects, by 0.55 eV on average (19% of those formation energies) and up to 1.3. After two, a third round did so in 8 of 50 others, by 0.47 eV on average (23% of those formation energies) and up to 1.0. A state with fewer than two unpaired electrons had our DFT code's light search for lower electronic states, and its standard one lowered none of 180 such states. In 139 defects, VASP's r²SCAN levels on the same structures differed by 0.02 eV on average (0.8% of the first layer's HSE06 gap). In 73 cases drawn at random, a wider search from another seed found a passivated form over 0.1 eV lower in r²SCAN for 21, by up to 3.44 eV (74% of its binding energy). In 69 cases, VASP's r²SCAN binding energy on the same structures differed by 0.03 eV on average (0.5%).", "notes": ["In HSE06's charge +4 the passivant has left the vacancy's neighbours, and bonds only to O138 and O227. That charge's energies and levels are those of the open vacancy with the passivant beside it.", "In HSE06's charge +3 the passivant has left the vacancy's neighbours, and bonds only to O227 and O138. That charge's energies and levels are those of the open vacancy with the passivant beside it.", "In HSE06's charge +2 the passivant has left the vacancy's neighbours, and bonds only to O227 and O138. That charge's energies and levels are those of the open vacancy with the passivant beside it.", "The lone interstitial: In HSE06's charge +1 it brings the new bonds Zn45–O140 and O225–H246.", "Where a charge has rebonded, that goes into its binding and reaction energies too.", "At a level outside the gap of amorphous InGaZnO₄, one of the two charges would in time give its carrier to those bands. It stays at the defect here, since this thin cell's gap is wider or its own atoms hold it.", "Bare: In HSE06's charge +2 every held start rebonded, so that the defect left the site at which it was made, or spread into the glass. A level to a charge that stayed includes that rearrangement, which needn't be undone when the carrier returns.", "Bare: In charge +2 the atoms ended in different forms in HSE06 and r²SCAN, so part of their difference is one of structure.", "Bare: In HSE06 the far atoms' potential fits the model of charge +2 poorly, so its correction is less sure.", "Bare: No vacancy was annealed. An ionic glass can close up around an ionised one, so charge +2 may reach lower forms, which would raise its levels. In two bulk cells of amorphous IGZO, anneals gained 0.5 to 0.9 eV, though much of that may have been the glass's own ageing.", "Bare: A level within about 1 eV of an edge of amorphous InGaZnO₄ may be that of a carrier which the glass traps by itself, beside the defect.", "With the passivant: In r²SCAN charge +4 lies 0.88 eV lower, by its relaxation alone, once the defect has moved to a site nearby, which isn't counted here.", "With the passivant: In HSE06's charge +4, +3 and +2 the stack has rebonded well beyond the defect, and an atom over 5 Å away has moved by over 1 Å. Its energy and levels include that rearrangement.", "With the passivant: In HSE06 the far atoms' potential fits the model of charge +4, +3 and +2 poorly, so its correction is less sure.", "With the passivant: A level within about 1 eV of an edge of amorphous InGaZnO₄ may be that of a carrier which the glass traps by itself, beside the defect.", "Bare: In HSE06's charge +2 the atoms that have moved or rebonded reach nearly or right across the cell, so that form may need its own periodic images. "], "conventions": "Edges, levels and orbitals count from each functional's own valence edge of amorphous InGaZnO₄, where that layer comes nearest to the bare defect, though a lone interstitial inside that layer counts from the edge at its own place. A built-in field makes that edge vary with depth, which moves any energy that changes the charge. A binding energy is what it takes to remove the passivant, and a reaction energy is negative where passivation gives energy off. An energy at an edge or at mid-gap has the Fermi level there in amorphous InGaZnO₄, and each defect in its lowest held charge. Atoms keep their numbers in the clean stack, added ones follow those, and z runs across the layers. Each near atom is at its periodic image nearest the defect, so a bond may cross the cell's edge. An IAO charge is an atom's charge in our DFT code's intrinsic atomic orbitals.", "band_edges_eV": {"HSE06": {"amorphous InGaZnO₄": {"valence": 0.0, "conduction": 2.62}, "amorphous SiO₂": {"valence": -1.17, "conduction": 6.31}}, "HISS": {"amorphous InGaZnO₄": {"valence": 0.0, "conduction": 3.55}, "amorphous SiO₂": {"valence": -1.33, "conduction": 7.21}}, "TASK": {"amorphous InGaZnO₄": {"valence": 0.0, "conduction": 2.47}, "amorphous SiO₂": {"valence": -1.39, "conduction": 7.11}}, "r²SCAN": {"amorphous InGaZnO₄": {"valence": 0.0, "conduction": 1.51}, "amorphous SiO₂": {"valence": -1.18, "conduction": 5.18}}}, "binding_energy_eV": {"against 2 free H atoms": {"with both in charge +2": {"HSE06": 5.08, "HISS": 5.05, "r²SCAN": 5.36}, "at the valence edge": {"HSE06": 9.59, "HISS": 10.93, "r²SCAN": 8.08}, "at mid-gap": {"HSE06": 6.97, "HISS": 7.38, "r²SCAN": 6.57}, "at the conduction edge": {"HSE06": 5.0, "HISS": 4.29, "r²SCAN": 5.33}}, "against 2 separate atoms of interstitial H, as found at one place 6.0 Å into the amorphous InGaZnO₄": {"at the valence edge, where HSE06 gives that the charge +1": {"HSE06": -1.44, "r²SCAN": -1.16}, "at mid-gap, where HSE06 gives that the charge +1": {"HSE06": -1.44, "r²SCAN": -1.16}, "at the conduction edge, where HSE06 gives that the charge +1": {"HSE06": -0.79, "r²SCAN": -0.9}}}, "reaction_energy_at_mid-gap_eV": {"exchanging atoms with H₂ molecules": {"HSE06": -2.44, "HISS": -2.85, "r²SCAN": -1.9}}, "effect on the gap of amorphous InGaZnO₄": {"bare, it has a deep level in the gap, with a charge that has rebonded; with the passivant, it has a deep level in the gap, but in charge +4 and +2 the passivant has left the vacancy": ["HSE06", "HISS", "TASK"], "bare, it has a deep level in the gap; with the passivant, it has a deep level in the gap, but in charge +4 and +2 the passivant has left the vacancy": ["r²SCAN"]}, "lowest_held_charges_as_the_Fermi_level_rises_through_that_gap": {"bare": {"HSE06": ["+2", "0"], "HISS": ["+2", "0"], "TASK": ["+2", "0"], "r²SCAN": ["+2", "0"]}, "passivated": {"HSE06": ["+4", "+2"], "HISS": ["+4", "+2"], "TASK": ["+4", "+2"], "r²SCAN": ["+4", "+2"]}}, "charge_transition_levels_eV": {"bare": {"+2/+1, which are never the lowest together in HSE06": {"HSE06": 3.1, "HISS": 3.65, "TASK": 2.39, "r²SCAN": 1.87}, "+2/0": {"HSE06": 2.58, "HISS": 3.17, "TASK": 1.87, "r²SCAN": 1.49}, "+1/0, which are never the lowest together in HSE06": {"HSE06": 2.06, "HISS": 2.7, "TASK": 1.35, "r²SCAN": 1.12}}, "passivated": {"+4/+3, which are never the lowest together in HSE06": {"HSE06": 2.99, "HISS": 3.73, "TASK": 2.36, "r²SCAN": 2.09}, "+4/+2": {"HSE06": 2.25, "HISS": 2.94, "TASK": 1.44, "r²SCAN": 1.36}, "+3/+2, which are never the lowest together in HSE06": {"HSE06": 1.52, "HISS": 2.15, "TASK": 0.53, "r²SCAN": 0.64}}}, "agreement_of_the_functionals": {"spread_of_the_binding_energy_at_mid-gap": "0.81 eV, or 12% of HSE06's binding energy", "all_give_the_reaction_with_the_elements_one_sign": true}, "bare_at_mid-gap_in_HSE06": [{"charge": "+2", "net_spin_moment_mu_B": 0, "atoms": [{"atom": "Ga15", "bonds_angstrom": {"O95": 1.836, "O227": 1.853, "O218": 1.903, "O75": 1.967}, "bond_angles_degrees": [96.8, 98.5, 106.2, 107.4, 116.6, 132.0], "iao_charge": 1.01, "iao_charge_in_the_clean_stack": 1.02}, {"atom": "Zn44", "bonds_angstrom": {"O133": 1.904, "O232": 1.923, "O225": 2.085}, "bond_angles_degrees": [87.1, 95.2, 129.5], "iao_charge": 1.51, "iao_charge_in_the_clean_stack": 1.51}, {"atom": "Zn43", "bonds_angstrom": {"O211": 1.876, "O138": 1.978, "O218": 2.073, "O232": 2.083}, "bond_angles_degrees": [81.4, 102.0, 103.7, 106.1, 107.9, 148.9], "iao_charge": 1.53, "iao_charge_in_the_clean_stack": 1.53}, {"atom": "Ga4", "bonds_angstrom": {"O237": 1.805, "O74": 1.855, "O234": 1.857, "O121": 1.864}, "bond_angles_degrees": [92.3, 96.8, 103.6, 113.9, 122.4, 128.7], "iao_charge": 1.09, "iao_charge_in_the_clean_stack": 1.07}, {"atom": "O79", "bonds_angstrom": {"Ga9": 1.818, "In32": 2.051, "In26": 2.128}, "bond_angles_degrees": [100.9, 121.8, 137.1], "iao_charge": -0.81, "iao_charge_in_the_clean_stack": -0.79}, {"atom": "Ga9", "bonds_angstrom": {"O79": 1.818, "O188": 1.853, "O203": 1.863, "O121": 1.924}, "bond_angles_degrees": [93.3, 98.0, 100.0, 106.5, 117.0, 142.6], "iao_charge": 1.08, "iao_charge_in_the_clean_stack": 1.08}, {"atom": "O221", "bonds_angstrom": {"Ga5": 1.857, "Zn58": 2.028, "Zn46": 2.084, "In27": 2.212}, "bond_angles_degrees": [88.1, 90.5, 107.2, 116.6, 116.9, 123.8], "iao_charge": -1.02, "iao_charge_in_the_clean_stack": -0.92}, {"atom": "Ga17", "bonds_angstrom": {"O189": 1.82, "O108": 1.833, "O140": 1.87, "O114": 1.909}, "bond_angles_degrees": [88.8, 106.7, 107.8, 113.0, 114.5, 121.6], "iao_charge": 1.07, "iao_charge_in_the_clean_stack": 1.08}], "distances_across_the_defect_angstrom": {"Ga15–Zn43": 3.14, "Zn44–Zn43": 3.33, "Ga15–Zn44": 4.0}, "new_bonds_angstrom": {"Ga15–O75": 1.97, "Zn42–O124": 2.19, "Zn43–O218": 2.07, "Zn43–O232": 2.08, "Zn44–O225": 2.09, "Zn46–O73": 1.99, "Zn46–O78": 2.16, "Zn46–O221": 2.08, "Zn51–O213": 2.02, "Zn55–O189": 2.16, "Zn58–O70": 2.26, "Zn58–O83": 2.11, "Zn58–O188": 2.05}, "broken_bonds_angstrom": {"Ga4–O79": 2.81, "Ga9–O221": 2.69, "Ga17–O181": 2.6, "In24–O114": 2.83, "In27–O232": 3.83, "In31–O237": 3.36, "Zn42–O75": 2.7, "Zn43–O87": 2.92, "Zn45–O225": 3.74, "Zn46–O69": 2.47, "Zn46–O227": 3.72, "Zn46–O242": 2.88, "Zn50–O78": 3.29, "Zn51–O106": 3.07, "Zn55–O95": 2.98, "Zn58–O73": 3.03, "Zn58–O192": 4.15}, "largest_move_of_a_host_atom_angstrom": {"within 5 Å": 1.45, "beyond": 1.49}, "included_correction_for_periodic_images_eV": 0.12}], "passivated_in_HSE06": [{"charge": "+4", "net_spin_moment_mu_B": 0, "atoms": [{"atom": "H246", "bonds_angstrom": {"O138": 0.966}, "iao_charge": 0.42}, {"atom": "H247", "bonds_angstrom": {"O227": 0.976}, "iao_charge": 0.38}, {"atom": "Ga15", "bonds_angstrom": {"O95": 1.83, "O218": 1.849, "O227": 1.892, "O75": 1.93}, "bond_angles_degrees": [98.9, 99.8, 101.6, 108.9, 115.5, 132.3], "iao_charge": 1.04, "iao_charge_in_the_clean_stack": 1.02}, {"atom": "Zn44", "bonds_angstrom": {"O133": 1.956, "O232": 2.05, "O225": 2.1, "O192": 2.196, "O89": 2.24}, "iao_charge": 1.53, "iao_charge_in_the_clean_stack": 1.51}, {"atom": "Zn43", "bonds_angstrom": {"O211": 1.84, "O232": 1.943, "O218": 1.949}, "bond_angles_degrees": [90.5, 121.5, 122.1], "iao_charge": 1.52, "iao_charge_in_the_clean_stack": 1.53}, {"atom": "Ga1", "bonds_angstrom": {"O245": 1.859, "O65": 1.87, "O194": 1.87, "O241": 1.874}, "bond_angles_degrees": [88.4, 98.2, 114.8, 115.6, 116.7, 118.7], "iao_charge": 1.15, "iao_charge_in_the_clean_stack": 1.12}, {"atom": "O67", "bonds_angstrom": {"Zn56": 1.944, "Zn52": 1.96, "In37": 2.041}, "bond_angles_degrees": [98.3, 107.6, 124.6], "iao_charge": -1.1, "iao_charge_in_the_clean_stack": -1.04}, {"atom": "Ga6", "bonds_angstrom": {"O201": 1.805, "O81": 1.865, "O198": 1.935, "O204": 2.003}, "bond_angles_degrees": [83.7, 93.2, 95.1, 102.0, 130.6, 161.1], "iao_charge": 1.16, "iao_charge_in_the_clean_stack": 1.11}], "distances_across_the_defect_angstrom": {"Ga15–Zn43": 3.19, "Zn44–Zn43": 3.47, "Ga15–Zn44": 4.0}, "new_bonds_angstrom": {"Ga9–O202": 2.08, "Ga15–O75": 1.93, "Ga16–O68": 1.97, "In23–O204": 2.19, "In31–O125": 2.4, "In37–O214": 2.11, "In40–O224": 2.17, "Zn42–O124": 2.1, "Zn43–O218": 1.95, "Zn43–O232": 1.94, "Zn44–O192": 2.2, "Zn44–O225": 2.1, "Zn45–O140": 2.02, "Zn46–O73": 1.97, "Zn46–O78": 2.09, "Zn46–O221": 2.01, "Zn51–O213": 2.04, "Zn54–O128": 2.0, "Zn55–O189": 2.07, "Zn58–O70": 2.21, "Zn58–O83": 2.06, "Zn58–O188": 1.98, "O138–H246": 0.97, "O227–H247": 0.98}, "broken_bonds_angstrom": {"Ga1–O67": 2.58, "Ga6–O115": 2.61, "Ga9–O221": 3.01, "Ga12–O111": 2.51, "Ga13–O224": 2.34, "Ga16–O214": 2.9, "In21–O138": 2.55, "In24–O114": 2.93, "In25–O188": 3.23, "In27–O232": 3.82, "In30–O202": 3.68, "In31–O237": 3.33, "In33–O218": 2.51, "In40–O227": 3.64, "Zn42–O75": 2.86, "Zn43–O87": 2.99, "Zn43–O138": 2.39, "Zn45–O225": 3.8, "Zn46–O69": 2.85, "Zn46–O227": 3.69, "Zn46–O242": 2.92, "Zn50–O78": 3.45, "Zn51–O201": 2.54, "Zn54–O62": 2.96, "Zn55–O95": 3.25, "Zn56–O105": 2.81, "Zn58–O73": 3.03, "Zn58–O192": 4.22, "Zn60–O68": 3.0}, "largest_move_of_a_host_atom_angstrom": {"within 5 Å": 1.41, "beyond": 1.46}, "included_correction_for_periodic_images_eV": 1.33, "near_atoms_angstrom": {"Zn43": [0.61, -1.9, -0.11], "O75": [0.51, 2.06, -0.14], "Ga15": [1.78, 0.93, 0.78], "O138": [0.37, -0.6, -2.11], "O218": [1.96, -0.91, 0.89], "H246": [-0.25, -1.27, -2.41], "O232": [-0.34, -2.31, 1.53], "O87": [-2.17, -1.46, -1.14], "O228": [-2.08, 1.13, -1.69], "Zn44": [-1.32, -0.85, 2.58], "O227": [1.28, 1.32, 2.56], "H247": [1.13, 0.53, 3.11], "O133": [-2.96, -0.18, 1.75], "Si154": [1.59, -0.19, -3.22], "O211": [1.08, -3.2, -1.33], "O95": [3.38, 1.64, 0.23], "In23": [-0.38, 3.85, 0.71], "O192": [0.37, -1.02, 3.97], "O88": [-2.03, 2.59, 2.65], "O99": [2.88, -1.1, -3.09], "O204": [1.47, 4.07, 1.85], "O93": [0.93, -0.31, -4.66], "O225": [-2.37, -2.5, 3.34], "Zn55": [2.4, 2.77, 3.12], "Si156": [0.37, -4.59, -1.48], "O89": [-2.07, 0.19, 4.41], "O81": [0.89, 5.3, -0.35], "In40": [-1.51, 2.25, 4.7], "Ga6": [2.56, 4.96, 0.42], "O198": [3.54, 4.2, -1.07], "O201": [4.04, 5.14, 1.43], "In37": [-0.7, -4.99, 8.86], "O67": [-1.4, -4.9, 10.77], "Zn52": [-1.11, -3.39, 11.99], "O65": [-4.39, 4.95, 10.8], "Zn56": [-0.48, 4.74, 11.8], "O245": [-3.06, -3.57, 12.33], "Ga1": [-3.45, -5.38, 12.27], "O194": [-2.1, 4.51, 12.94], "O241": [-5.06, -5.35, -13.1]}}, {"charge": "+3", "net_spin_moment_mu_B": 1, "atoms": [{"atom": "H246", "bonds_angstrom": {"O227": 0.965}, "iao_charge": 0.39}, {"atom": "H247", "bonds_angstrom": {"O138": 0.992}, "iao_charge": 0.39}, {"atom": "Ga15", "bonds_angstrom": {"O218": 1.82, "O95": 1.888, "O227": 1.908, "Zn43": 2.768}, "bond_angles_degrees": [85.8, 90.2, 105.7, 106.3, 113.9, 148.1], "iao_charge": 0.66, "iao_charge_in_the_clean_stack": 1.02}, {"atom": "Zn44", "bonds_angstrom": {"O133": 2.036, "O232": 2.055, "O227": 2.098, "O89": 2.099, "O192": 2.243}, "iao_charge": 1.53, "iao_charge_in_the_clean_stack": 1.51}, {"atom": "Zn43", "bonds_angstrom": {"O211": 1.894, "O232": 1.92, "O87": 2.264, "Ga15": 2.768}, "bond_angles_degrees": [85.1, 95.4, 105.5, 117.1, 120.9, 134.5], "iao_charge": 1.45, "iao_charge_in_the_clean_stack": 1.53}, {"atom": "Ga9", "bonds_angstrom": {"O79": 1.809, "O188": 1.827, "O203": 1.875, "O121": 2.018, "O202": 2.187}, "iao_charge": 1.07, "iao_charge_in_the_clean_stack": 1.08}, {"atom": "O221", "bonds_angstrom": {"Ga5": 1.852, "Zn58": 1.998, "Zn46": 2.09, "In27": 2.207}, "bond_angles_degrees": [94.1, 104.2, 104.9, 108.9, 113.9, 125.4], "iao_charge": -1.02, "iao_charge_in_the_clean_stack": -0.92}, {"atom": "In27", "bonds_angstrom": {"O231": 2.051, "O225": 2.095, "O192": 2.194, "O221": 2.207, "O121": 2.209, "O89": 2.237}, "iao_charge": 1.15, "iao_charge_in_the_clean_stack": 1.17}], "distances_across_the_defect_angstrom": {"Ga15–Zn43": 2.77, "Zn44–Zn43": 3.13, "Ga15–Zn44": 3.35}, "new_bonds_angstrom": {"Ga9–O202": 2.19, "Ga15–Zn43": 2.77, "In40–O224": 2.19, "Zn43–O232": 1.92, "Zn44–O192": 2.24, "Zn44–O227": 2.1, "Zn46–O73": 1.99, "Zn46–O221": 2.09, "Zn52–O179": 2.29, "Zn58–O83": 2.22, "Zn58–O188": 2.05, "O138–H247": 0.99, "O227–H246": 0.97}, "broken_bonds_angstrom": {"Ga9–O221": 3.07, "In27–O232": 3.76, "In30–O202": 3.29, "In31–O237": 3.03, "In40–O227": 3.26, "Zn43–O138": 2.56, "Zn45–O225": 3.56, "Zn46–O227": 3.74, "Zn46–O242": 2.82, "Zn55–O227": 3.28, "Zn58–O73": 2.97, "Zn58–O192": 3.94, "Zn60–O62": 2.81}, "largest_move_of_a_host_atom_angstrom": {"within 5 Å": 1.35, "beyond": 1.45}, "hirshfeld_spins": {"Ga15": 0.36, "Zn43": 0.2, "O218": 0.08, "O227": 0.08}, "hyperfine_couplings_MHz": [{"atom": "Ga15", "isotope": "Ga-69", "isotropic": 2067.7, "principal_values": [1989.2, 1991.7, 2222.2]}, {"atom": "Zn43", "isotope": "Zn-67", "isotropic": 178.7, "principal_values": [168.3, 171.3, 196.5]}, {"atom": "O218", "isotope": "O-17", "isotropic": -44.2, "principal_values": [-73.8, -29.5, -29.1]}, {"atom": "O227", "isotope": "O-17", "isotropic": -43.9, "principal_values": [-72.8, -29.5, -29.3]}], "localised_orbitals": [{"eV": 0.75, "spin": "up", "filling": 1.0, "share_on_the_near_atoms": 0.85, "largest_shares": {"Ga15": 0.33, "Zn43": 0.18, "O218": 0.09, "O227": 0.08}}, {"eV": 2.49, "spin": "down", "filling": 0.0, "share_on_the_near_atoms": 0.6, "largest_shares": {"Ga15": 0.2, "Zn43": 0.13, "O218": 0.05, "O227": 0.05}}], "included_correction_for_periodic_images_eV": 0.83}, {"charge": "+2", "net_spin_moment_mu_B": 0, "atoms": [{"atom": "H246", "bonds_angstrom": {"O227": 0.966}, "iao_charge": 0.38}, {"atom": "H247", "bonds_angstrom": {"O138": 0.989}, "iao_charge": 0.4}, {"atom": "Ga15", "bonds_angstrom": {"O95": 1.92, "O218": 1.94, "O227": 1.993, "Zn43": 2.357}, "bond_angles_degrees": [94.3, 101.9, 102.3, 102.4, 107.1, 142.2], "iao_charge": 0.32, "iao_charge_in_the_clean_stack": 1.02}, {"atom": "Zn44", "bonds_angstrom": {"O133": 2.011, "O232": 2.056, "O227": 2.089, "O89": 2.208}, "bond_angles_degrees": [80.1, 106.2, 106.4, 108.7, 115.8, 137.6], "iao_charge": 1.52, "iao_charge_in_the_clean_stack": 1.51}, {"atom": "Zn43", "bonds_angstrom": {"O211": 1.865, "O232": 2.015, "Ga15": 2.357}, "bond_angles_degrees": [93.1, 118.0, 145.1], "iao_charge": 1.31, "iao_charge_in_the_clean_stack": 1.53}, {"atom": "Ga4", "bonds_angstrom": {"O237": 1.797, "O121": 1.854, "O234": 1.857, "O74": 1.865}, "bond_angles_degrees": [89.5, 97.1, 101.6, 113.0, 123.9, 135.0], "iao_charge": 1.09, "iao_charge_in_the_clean_stack": 1.07}, {"atom": "O79", "bonds_angstrom": {"Ga9": 1.797, "In32": 2.042, "In26": 2.126}, "bond_angles_degrees": [102.7, 119.9, 137.3], "iao_charge": -0.81, "iao_charge_in_the_clean_stack": -0.79}, {"atom": "Ga9", "bonds_angstrom": {"O79": 1.797, "O188": 1.826, "O203": 1.88, "O121": 1.891}, "bond_angles_degrees": [91.5, 101.6, 101.8, 109.9, 118.8, 133.4], "iao_charge": 1.08, "iao_charge_in_the_clean_stack": 1.08}], "distances_across_the_defect_angstrom": {"Ga15–Zn43": 2.36, "Zn44–Zn43": 3.16, "Ga15–Zn44": 3.23}, "new_bonds_angstrom": {"Ga10–O218": 2.09, "Ga15–Zn43": 2.36, "In40–O224": 2.23, "Zn43–O232": 2.01, "Zn44–O227": 2.09, "Zn45–O140": 2.16, "Zn46–O73": 1.97, "Zn46–O221": 2.13, "Zn58–O70": 2.3, "Zn58–O83": 2.2, "Zn58–O188": 2.12, "O138–H247": 0.99, "O227–H246": 0.97}, "broken_bonds_angstrom": {"Ga4–O79": 2.9, "Ga9–O221": 2.9, "In27–O232": 3.67, "In31–O237": 2.86, "In40–O227": 3.08, "Zn43–O87": 3.33, "Zn43–O138": 2.76, "Zn45–O225": 3.54, "Zn46–O227": 3.64, "Zn46–O242": 2.82, "Zn55–O227": 3.13, "Zn58–O73": 3.04, "Zn58–O192": 3.94, "Zn60–O62": 2.73}, "largest_move_of_a_host_atom_angstrom": {"within 5 Å": 1.26, "beyond": 1.48}, "localised_orbitals": [{"eV": 0.71, "spin": "both", "filling": 1.0, "share_on_the_near_atoms": 0.76, "largest_shares": {"Ga15": 0.27, "Zn43": 0.24, "O232": 0.09, "O218": 0.07}}], "included_correction_for_periodic_images_eV": 0.33}], "hydrogen's_vibrations_in_r²SCAN": {"charge": "+4", "stretches_with_only_that_bond's_atoms_moving_per_cm": [{"bond": "O227–H247", "length_angstrom": 0.98, "with_H": {"harmonic": 3446, "anharmonic_fundamental": 3176}, "with_D": {"harmonic": 2509, "anharmonic_fundamental": 2367}}], "harmonic_modes_of_its_H_with_all_other_atoms_held_per_cm": [600, 711, 917, 1009, 3339, 3585], "their_zero_point_energy_eV": {"H": 0.63, "D": 0.446}}, "higher_forms_with_the_passivant": {"charge +4": {"r²SCAN": [{"eV_higher": 0.83, "net_spin_moment_mu_B": 0, "new_bonds_angstrom": {"Ga15–O75": 2.04, "In21–O92": 2.27, "In23–O88": 2.43, "In23–O204": 2.28, "Zn42–O124": 2.11, "Zn43–O218": 2.01, "Zn43–O232": 1.96, "Zn44–O225": 2.08, "Zn46–O73": 1.98, "Zn46–O78": 2.14, "Zn46–O221": 2.08, "Zn51–O213": 2.04, "Zn52–O179": 2.29, "Zn55–O189": 2.09, "Zn58–O70": 2.2, "Zn58–O83": 2.09, "Zn58–O188": 2.06, "O75–H246": 0.97, "O138–H247": 0.97}, "broken_bonds_angstrom": {"Ga4–O79": 2.71, "Ga9–O221": 2.69, "Ga13–O74": 2.7, "Ga17–O181": 2.89, "In21–O138": 3.24, "In24–O114": 2.9, "In27–O232": 3.76, "In31–O237": 3.36, "In34–O92": 2.58, "Zn42–O75": 3.1, "Zn43–O87": 2.87, "Zn45–O225": 3.69, "Zn46–O227": 3.66, "Zn46–O242": 2.89, "Zn50–O78": 3.29, "Zn51–O106": 3.0, "Zn55–O95": 3.08, "Zn58–O73": 3.04, "Zn58–O192": 4.16}}]}, "charge +2": {"r²SCAN": [{"eV_higher": 0.14, "net_spin_moment_mu_B": 0, "new_bonds_angstrom": {"Ga10–O218": 2.11, "Ga15–Zn43": 2.35, "In40–O224": 2.45, "Zn43–O232": 2.03, "Zn44–O227": 2.15, "Zn46–O73": 2.06, "Zn58–O83": 2.11, "O138–H247": 0.99, "O227–H246": 0.97}, "broken_bonds_angstrom": {"Ga4–O79": 2.68, "Ga9–O221": 2.59, "In27–O232": 3.63, "In31–O237": 2.63, "In40–O227": 2.52, "Zn43–O87": 3.26, "Zn43–O138": 2.74, "Zn45–O225": 3.59, "Zn46–O227": 3.39, "Zn55–O227": 3.31, "Zn58–O192": 3.57}}, {"eV_higher": 0.2, "net_spin_moment_mu_B": 0, "new_bonds_angstrom": {"Ga3–O119": 2.07, "Ga15–H247": 1.6, "Zn43–H247": 1.75, "Zn44–O227": 1.99, "Zn46–O73": 1.93, "Zn46–O221": 2.12, "Zn58–O70": 2.22, "Zn58–O83": 2.26, "Zn58–O188": 2.1, "O88–H246": 0.97}, "broken_bonds_angstrom": {"Ga4–O79": 2.8, "Ga9–O221": 2.77, "In27–O232": 3.5, "In29–O119": 3.08, "In31–O237": 2.85, "Zn45–O225": 3.08, "Zn46–O227": 3.85, "Zn46–O242": 2.74, "Zn55–O227": 3.51, "Zn58–O73": 3.09, "Zn58–O192": 3.77}}, {"eV_higher": 0.26, "net_spin_moment_mu_B": 0, "new_bonds_angstrom": {"Ga3–O119": 2.06, "Ga15–H247": 1.63, "In40–O224": 2.44, "Zn43–H247": 1.74, "Zn44–O227": 1.98, "Zn46–O73": 2.16, "O88–H246": 0.97}, "broken_bonds_angstrom": {"Ga7–O68": 2.67, "In29–O119": 3.15, "Zn46–O227": 3.23, "Zn55–O227": 3.51}}, {"eV_higher": 0.31, "net_spin_moment_mu_B": 0, "new_bonds_angstrom": {"Ga15–Zn43": 2.59, "Zn43–Zn44": 2.71, "O211–H246": 0.97, "O218–H247": 1.0}, "broken_bonds_angstrom": {"In35–O119": 2.86}}, {"eV_higher": 0.36, "net_spin_moment_mu_B": 0, "new_bonds_angstrom": {"Ga15–H247": 1.58, "In40–O224": 2.24, "Zn43–H247": 1.83, "Zn44–O227": 2.04, "Zn46–O73": 2.15, "O227–H246": 0.97}, "broken_bonds_angstrom": {"In40–O227": 2.72, "Zn46–O227": 3.46, "Zn55–O227": 3.49}}, {"eV_higher": 0.66, "net_spin_moment_mu_B": 0, "new_bonds_angstrom": {"Ga15–O75": 2.13, "Ga15–H247": 1.69, "Zn44–H247": 1.74, "O218–H246": 0.99}, "broken_bonds_angstrom": {"In35–O119": 2.84}}, {"eV_higher": 0.76, "net_spin_moment_mu_B": 0, "new_bonds_angstrom": {"Ga15–Zn43": 2.63, "Ga15–Zn44": 2.75, "In23–O185": 2.42, "O75–H247": 0.97, "O218–H246": 1.01}, "broken_bonds_angstrom": {"Ga7–O68": 2.57, "In35–O119": 2.92, "Zn60–O62": 2.52}}, {"eV_higher": 0.89, "net_spin_moment_mu_B": 0, "new_bonds_angstrom": {"Ga15–Zn43": 2.57, "Zn43–Zn44": 2.73, "O75–H246": 0.97, "O138–H247": 0.97}, "broken_bonds_angstrom": {"In21–O138": 2.65, "Zn59–O90": 2.61}}]}}, "run_times": ["r²SCAN relaxation in our DFT code, 90 runs (244 to 246 atoms): 71 to 1,808 s each on 16 vCPUs (AMD EPYC, AMD EPYC 9R45, Intel Xeon, Intel Xeon 6975P-C).", "search of the defect's forms with the learned potential PET-MAD, 6 runs (244 to 246 atoms): 237 to 547 s each on 16 vCPUs (AMD EPYC, Intel Xeon).", "r²SCAN single point with a search for lower states in our DFT code, 12 runs (244 to 246 atoms): 119 to 873 s each on 16 vCPUs (AMD EPYC, Intel Xeon).", "r²SCAN rough single points on the proposed forms in our DFT code, 16 runs (244 to 246 atoms): 36 to 203 s each on 16 vCPUs (AMD EPYC, AMD EPYC 9755, AMD EPYC 9R45, Intel Xeon, Intel Xeon Platinum 8488C).", "relaxations with a learned potential, and not DFT, 18 runs (244 to 246 atoms): 6 to 23 s each on one shared H100.", "HSE06 relaxation in our DFT code, 7 runs (244 to 246 atoms): 16 to 69 s each on one H200.", "HSE06 single point with a search for lower states in our DFT code, 5 runs (244 to 246 atoms): 35 to 39 s each on one H200.", "HSE06 relaxation in our DFT code, 9 runs (244 to 246 atoms): 350 to 2,015 s each on 16 vCPUs (AMD EPYC, AMD EPYC 9755, Intel Xeon).", "HSE06 single point with a search for lower states in our DFT code, 3 runs (246 atoms): 1,140 to 1,784 s each on 32 vCPUs (AMD EPYC, Intel Xeon).", "r²SCAN single point with a search for lower states in our DFT code, 2 runs (246 atoms): 13 to 14 s each on one H100.", "HISS single point with a search for lower states in our DFT code, 4 runs (244 to 245 atoms): 58 to 61 s each on one H200.", "TASK single point with a search for lower states in our DFT code, 7 runs (244 to 246 atoms): 119 to 835 s each on 16 vCPUs (AMD EPYC, AMD EPYC 9755, Intel Xeon).", "HISS single point with a search for lower states in our DFT code, 3 runs (246 atoms): 673 to 2,929 s each on 32 vCPUs (AMD EPYC, Intel Xeon).", "r²SCAN displacements of hydrogen in our DFT code (246 atoms): 680 s on 16 vCPUs (Intel Xeon).", "HSE06 relaxation in our DFT code (246 atoms): 61 s on one H100.", "HSE06 single point with a search for lower states in our DFT code (246 atoms): 37 s on one H100."]}